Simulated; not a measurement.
{"formula": "HfS3", "space_group": "Cmcm", "property": "shifts of the vibrations at Γ with pressure", "method": {"name": "harmonic modes at Γ, from force constants by displacements in r²SCAN+rVV10, in cells with 2% less and more volume, with the shape and atoms relaxed", "program": "The DFT code, with our own scripts for the modes and their slopes", "known_error": "In our tests on 14 insulators without moments, half of 62 measured slopes, all under 10 cm⁻¹ per GPa, were met within 0.4, and nine in ten within 1.1."}, "notes": ["A Grüneisen parameter is −d ln ν/d ln V, and a slope is that times the frequency over the bulk modulus, both at zero pressure and 0 K.", "In our tests, two codes' Grüneisen parameters differed by up to 0.15 for lines above 170 cm⁻¹, and mostly by up to 0.4 for those from 90 to 150, and none under 90 was compared. For a line near 90 cm⁻¹ that pressure softens fast, they were −5.9 and −4.4.", "Polar modes are taken at their transverse frequencies.", "Wavevectors q are in the reciprocal axes of the conventional cell. After ≡ comes the shortest equivalent one.", "The values leave out spin–orbit coupling.", "The remaining notes are on the crystal's structure and ground state.", "The gap in r²SCAN+rVV10 is typically 20 to 30% too narrow, by our tests."], "caution": "Some of these results are doubtful; see the notes after them.", "structure": {"cell": {"a": 5.1, "b": 18.193, "c": 3.596}, "sites": [["Hf", "4c", 0, 0.1742, 0.25], ["S", "4c", 0, 0.7239, 0.25], ["S", "8g", 0.2042, 0.9111, 0.25]], "relaxed_in": "r²SCAN+rVV10", "starting_structure": "a calculated one from the Alexandria database"}, "values": {"highest_mode_slope_cm-1_per_GPa": -1.2, "highest_mode_gruneisen_parameter": -0.08, "least_gruneisen_parameter_of_modes_from_50_cm-1": -0.5, "modes": [{"frequency_cm-1": 61, "symmetry": "B1g", "allowed_in": "Raman", "gruneisen_parameter": -0.5, "slope_cm-1_per_GPa": -0.9, "kinetic_energy_and_motion": "S 69%, Hf 31%"}, {"frequency_cm-1": 80, "symmetry": "B3g", "allowed_in": "Raman", "gruneisen_parameter": 0.9, "slope_cm-1_per_GPa": 2.1, "kinetic_energy_and_motion": "Hf 76%, S 24%"}, {"frequency_cm-1": 88, "symmetry": "B1g", "allowed_in": "Raman", "gruneisen_parameter": 0.1, "slope_cm-1_per_GPa": 0.3, "kinetic_energy_and_motion": "Hf 52%, S 48%"}, {"frequency_cm-1": 111, "symmetry": "B3u", "allowed_in": "infrared", "gruneisen_parameter": 1.9, "slope_cm-1_per_GPa": 5.8, "kinetic_energy_and_motion": "S 90%"}, {"frequency_cm-1": 118, "symmetry": "B2g", "allowed_in": "Raman", "gruneisen_parameter": 0.8, "slope_cm-1_per_GPa": 2.5, "kinetic_energy_and_motion": "S 100%; turns S₂ groups"}, {"frequency_cm-1": 123, "symmetry": "Au", "allowed_in": "neither Raman nor infrared", "gruneisen_parameter": 1.9, "slope_cm-1_per_GPa": 6.6, "kinetic_energy_and_motion": "S 100%; turns S₂ groups"}, {"frequency_cm-1": 124, "symmetry": "Ag", "allowed_in": "Raman", "gruneisen_parameter": 1.2, "slope_cm-1_per_GPa": 4.3, "kinetic_energy_and_motion": "Hf 76%, S 24%"}, {"frequency_cm-1": 210, "symmetry": "B1u", "allowed_in": "infrared", "gruneisen_parameter": 0.64, "slope_cm-1_per_GPa": 3.7, "kinetic_energy_and_motion": "S 69%, Hf 31%; shifts S₂ groups"}, {"frequency_cm-1": 216, "symmetry": "B3g", "allowed_in": "Raman", "gruneisen_parameter": 0.94, "slope_cm-1_per_GPa": 5.7, "kinetic_energy_and_motion": "S 76%, Hf 24%; shifts S₂ groups"}, {"frequency_cm-1": 230, "symmetry": "B1u", "allowed_in": "infrared", "gruneisen_parameter": 0.25, "slope_cm-1_per_GPa": 1.6, "kinetic_energy_and_motion": "S 96%"}, {"frequency_cm-1": 238, "symmetry": "B3u", "allowed_in": "infrared", "gruneisen_parameter": 1.36, "slope_cm-1_per_GPa": 9.0, "kinetic_energy_and_motion": "S 98%; stretches Hf–S"}, {"frequency_cm-1": 242, "symmetry": "B3g", "allowed_in": "Raman", "gruneisen_parameter": 0.19, "slope_cm-1_per_GPa": 1.3, "kinetic_energy_and_motion": "S 100%"}, {"frequency_cm-1": 250, "symmetry": "B1g", "allowed_in": "Raman", "gruneisen_parameter": 0.16, "slope_cm-1_per_GPa": 1.1, "kinetic_energy_and_motion": "S 84%, Hf 16%; stretches Hf–S"}, {"frequency_cm-1": 260, "symmetry": "B2u", "allowed_in": "infrared", "gruneisen_parameter": 0.19, "slope_cm-1_per_GPa": 1.4, "kinetic_energy_and_motion": "S 74%, Hf 26%; shifts S₂ groups"}, {"frequency_cm-1": 265, "symmetry": "Ag", "allowed_in": "Raman", "gruneisen_parameter": 0.69, "slope_cm-1_per_GPa": 5.1, "kinetic_energy_and_motion": "S 80%, Hf 20%; shifts S₂ groups"}, {"frequency_cm-1": 269, "symmetry": "B3u", "allowed_in": "infrared", "gruneisen_parameter": 0.92, "slope_cm-1_per_GPa": 6.9, "kinetic_energy_and_motion": "S 77%, Hf 23%; stretches Hf–S"}, {"frequency_cm-1": 322, "symmetry": "Ag", "allowed_in": "Raman", "gruneisen_parameter": 0.37, "slope_cm-1_per_GPa": 3.3, "kinetic_energy_and_motion": "S 96%; stretches Hf–S"}, {"frequency_cm-1": 334, "symmetry": "B1g", "allowed_in": "Raman", "gruneisen_parameter": 0.96, "slope_cm-1_per_GPa": 8.9, "kinetic_energy_and_motion": "S 98%; stretches Hf–S"}, {"frequency_cm-1": 343, "symmetry": "B2u", "allowed_in": "infrared", "gruneisen_parameter": 0.28, "slope_cm-1_per_GPa": 2.6, "kinetic_energy_and_motion": "S 91%; stretches Hf–S"}, {"frequency_cm-1": 523, "symmetry": "B2u", "allowed_in": "infrared", "gruneisen_parameter": -0.18, "slope_cm-1_per_GPa": -2.6, "kinetic_energy_and_motion": "S 100%; stretches S–S"}, {"frequency_cm-1": 529, "symmetry": "Ag", "allowed_in": "Raman", "gruneisen_parameter": -0.08, "slope_cm-1_per_GPa": -1.2, "kinetic_energy_and_motion": "S 99%; stretches S–S"}], "bulk_modulus_GPa": 36, "percent_change_of_axes_for_1_percent_of_volume": {"a": 0.24, "b": 0.64, "c": 0.12}}, "ground_state": {"method": "r²SCAN+rVV10", "program": "dft", "energy_above_hull_meV_per_atom": 8, "magnetic_order": "none"}, "notes_on_the_results": {"notes": ["Its harmonic spectrum, by frozen waves, has a mode of 18i cm⁻¹ at the zone-boundary point q = (1, 0, 0) ≡ (0, 1, 0), so the crystal may distort at 0 K, and all of this is for the undistorted structure.", "The remaining notes are on the crystal's structure and ground state.", "The crystal lies 8 meV per atom above another structure of this formula, one from the Materials Project in space group P2_1/m."]}, "run_times": {"this_property": ["r²SCAN+rVV10 relaxation in a fixed cell, 8 runs (8 atoms, 224 k-points): from 6 s (1 step) to 13 s (5 steps) on 16 vCPUs (AMD EPYC), summing to 77 s.", "r²SCAN+rVV10 finite-difference Γ-point phonons with their ground state, 3 runs (8 atoms, 140 k-points): 25 to 32 s each on 16 vCPUs (AMD EPYC), summing to 84 s.", "Together these used 43 vCPU-minutes."]}}